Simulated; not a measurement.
{"formula": "Mg2ZnF6", "space_group": "P-3m1", "property": "band gap", "method": {"name": "HSE06, without phonons or spin–orbit coupling, but for the values that name the coupling", "program": "dft"}, "structure": {"cell": {"a": 8.958, "c": 4.358}, "sites": [["Mg", "6g", 0.3389, 0, 0], ["Zn", "1a", 0, 0, 0], ["Zn", "2d", "1/3", "2/3", 0.4975], ["F", "6i", 0.1155, 0.8845, 0.7831], ["F", "6i", 0.2225, 0.7775, 0.2415], ["F", "6i", 0.4454, 0.5546, 0.7607]], "relaxed_in": "r²SCAN", "starting_structure": "a calculated one from the Alexandria database"}, "values": {"band_gap_eV": 7.96, "gap_type": "indirect", "valence_top_at": "L", "conduction_bottom_at": "Γ", "least_direct_gap_eV": 8.0, "least_direct_gap_at": "Γ", "band_gap_with_spin_orbit_eV": 7.95}, "ground_state": {"method": "r²SCAN", "program": "dft", "energy_above_hull_meV_per_atom": 72, "band_gap_eV": 6.22, "magnetic_order": "none"}, "notes_on_the_results": {"notes": ["The gap with spin–orbit coupling is HSE06's, less the 0.01 eV that the coupling takes from the gap in r²SCAN on this structure."], "on_the_method": {"known_error": "In our tests on 19 halides to which it gave over 6 eV, HSE06 was 2 eV narrower than the measured gap on average."}}, "run_times": {"this_property": ["HSE06 single point with band energies (27 atoms, 36 k-points, bands at 2 k-points): 35 s on 16 vCPUs (AMD EPYC).", "r²SCAN+SOC single point with band energies (27 atoms, 36 k-points, with a search for the band edges over many further k-points): 14 s on 16 vCPUs (AMD EPYC).", "Together these used 13 vCPU-minutes.", "Of these, the runs added for a study of the band edges with spin–orbit coupling (methods run: r²SCAN+SOC) used 3.7 vCPU-minutes.", "A calculation may also rest on runs that weren't added for it."]}}